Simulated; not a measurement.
{"what": "Modifying a surface, as before an etch: added Cl, on bare HfN(100)", "coverage": "2 Cl atoms in the cell, which is 2.5 per nm², or 1/4 for each (1×1) cell of the unreconstructed face", "series": "The coverage changes, through 1, 2, 4, 6, 8, 12 and 16 in the cell.", "method": "Plane-wave PAW DFT in our DFT code, with a smooth cutoff centred on 570 eV, a shifted 4×4 mesh, a dipole correction, and Gaussian smearing of 0.2 eV, extrapolated to zero. Slabs and gases were relaxed in r²SCAN+rVV10. RPBE and rev-vdW-DF2 are single points on the r²SCAN+rVV10 structures and lattice, and of those only rev-vdW-DF2 has dispersion. The cell keeps the untreated lattice, so a modified layer can be strained. Energies have no zero-point, thermal or spin–orbit terms, and none is a barrier. Each slab's energy had a search for lower electronic states, spin-polarised ones included. Each gas is the lowest of a few shapes, in each functional's own lowest spin, which needn't be the measured ground state.", "starting_surface": "Hf₃₂N₃₂, over 81.5 Å². The slab was cut from the bulk crystal, with 4 atomic layers. The lowest 2 are held at the bulk's places.", "search": "Basin hopping with short anneals, on the learned potentials PET-MAD-XS and PET-MAD-S (1.6), which have no spin, tried 6,913 structures, with the added atoms on the surface, in its bonds and beneath it. The lowest structures with other added elements were also tried here, first on a learned potential. The surface's own atoms could move, but none was added or lost. A structure didn't count if a molecule had come off, if two like added atoms had bonded, if one lay among the held atoms, or if it stood over 6 Å above the starting top. DFT calculated 8 of them and relaxed 3, with PET-MAD-S choosing the optimiser's steps. DFT ranked them without spin, apart from the few that had a search for lower states. The lowest in this cell needn't be the real surface's form, nor one that it can reach.", "known_errors": "This surface's values haven't been checked against measurements. On elemental metals, r²SCAN+rVV10 overbound 14 measured adatoms by a mean 12% of their bonds (0.41 eV), and RPBE erred by 5%. Against nine measured enthalpies of reactions among main-group gases, the bare electronic energies were off by a mean 2% (0.16 eV) in r²SCAN+rVV10, 8% in RPBE, 5% in rev-vdW-DF2 and 2% in HSE06. Against four of tungsten's fluorides, which also lack spin–orbit coupling, r²SCAN+rVV10 overbound by a mean 7% (0.9 eV). Removal energies haven't been checked against measurements, and aren't etch rates. They can jump by several eV between coverages, with how well the hole heals. Of about 1,600 whose remaining atoms another calculation also reached, a fifth were over 10% lower with the rest in its lowest known form. RPBE's removal energies can be far below the others'. In one test each on Si, TiN and HfO₂, relaxing the slabs in RPBE at its own volume raised them by 1, 5 and 19% (up to 0.65 eV), which closed under a fifth of that difference. A second search, twice as hard and from another seed, ended over 0.05 eV a cell above or below the first in 3 of 78 plain overlayers, and in 33 of 76 rebuilt layers. Those 33 differed by a median 3% of the mean reaction energy (0.04 eV), and four by over 10%. On the same structures and one k-point, VASP differed from our DFT code by a mean 0.7% in both 173 reaction energies (0.01 eV) and 100 removal energies (0.03 eV).", "lowest_structure_in_r²SCAN+rVV10": "The added atoms lie on the surface, and break none of its back bonds.", "reaction_energies_eV (negative is downhill)": [{"reaction": "1/2 Cl₂(g) → Cl(surface)", "mean_from_the_starting_surface": {"r²SCAN+rVV10": -3.71, "RPBE": -3.08, "rev-vdW-DF2": -3.3}, "methods_on_its_sign": "they agree", "mean_from_1_to_2_in_the_cell": {"r²SCAN+rVV10": -3.65, "RPBE": -2.99, "rev-vdW-DF2": -3.25}}, {"reaction": "Cl(g) → Cl(surface)", "mean_from_the_starting_surface": {"r²SCAN+rVV10": -5.02, "RPBE": -4.37, "rev-vdW-DF2": -4.72}, "methods_on_its_sign": "they agree"}, {"reaction": "HCl(g) → Cl(surface) + 1/2 H₂(g)", "mean_from_the_starting_surface": {"r²SCAN+rVV10": -2.75, "RPBE": -2.17, "rev-vdW-DF2": -2.44}, "methods_on_its_sign": "they agree"}], "taking_off_an_atom": {"about": "The energy to take one atom of the surface into the gas, alone or with ligands from within 5 Å. PET-MAD-S ranked up to 12 unlike atoms that have enough within that reach, mostly with only their own and the nearest others, and DFT relaxed what the easiest of those left behind. That had no further search, so each value is an upper bound on its reaction's energy in this cell. A lone atom was taken from a modified site. Bonds and moves are net changes, since a like atom can drop into the hole. Only these products were tried.", "from_this_surface": [{"leaves_as": "HfCl(g)", "its_unpaired_electrons_in_r²SCAN+rVV10": 1, "energy_eV": {"r²SCAN+rVV10": 8.43, "RPBE": 6.89, "rev-vdW-DF2": 8.21}, "methods_on_the_sign": "they agree", "bonds_cut": {"Hf–N": 5}, "its_ligands": "It had 1 of its 1 ligand already.", "atoms_tried": 2, "largest_move_of_the_rest_Å": 0.14}], "from_the_starting_surface": [{"leaves_as": "Hf(g)", "its_unpaired_electrons_in_r²SCAN+rVV10": 2, "energy_eV": {"r²SCAN+rVV10": 8.68, "RPBE": 7.59, "rev-vdW-DF2": 8.72}, "methods_on_the_sign": "they agree", "bonds_cut": {"Hf–N": 5}, "atoms_tried": 1, "largest_move_of_the_rest_Å": 0.16}]}, "the_modified_layer": {"about": "All in r²SCAN+rVV10, as means over each group. For the surface's own atoms, two numbers are the values before and after the modification. Bonds are judged by distance. A back bond joins two of the starting surface's atoms, other than H and terminal groups, and counts as broken once it's 25% longer or another atom has gone into it. ICOHP (more negative for a stronger covalent bond, and not a bond energy) and the bond order ICOBI come from our DFT code's own, still provisional projection, and compare only between bonds of the same elements. Bader's charges are left out where their basins are in doubt. Löwdin's depend on the projection, and show only trends.", "added_atoms": [{"atoms": "2 Cl, bonded to 1 Hf", "height_over_those_Å": 2.41, "Bader_charge_e": -0.71, "Löwdin_charge_e": -0.36, "Cl–Hf": {"length_Å": 2.407, "ICOHP_eV": -5.34, "ICOBI": 0.84}}], "lowest_and_highest_added_atom_over_the_starting_top_Å": [2.49, 2.49], "mean_distance_to_the_nearest_like_added_atom_Å": {"Cl": 4.51}, "the_surface's_atoms": [{"atoms": "2 Hf, bonded to 1 Cl of the added atoms", "rise_Å": 0.24, "Bader_charge_e": [2.04, 2.3], "change_of_Löwdin_charge_e": 0.13, "back_bonds_an_atom": {"before": 5.0, "kept": 5.0}, "kept_back_bonds": {"to": "N", "length_Å": [2.238, 2.278], "ICOHP_eV": [-4.09, -3.7], "ICOBI": [0.586, 0.511]}}], "broken_back_bonds_in_the_cell": 0}, "levels_eV": {"work_function_before_and_after": {"r²SCAN+rVV10": [2.45, 4.14], "RPBE": [2.22, 4.01], "rev-vdW-DF2": [2.84, 4.44]}, "its_change": {"r²SCAN+rVV10": 1.69, "RPBE": 1.79, "rev-vdW-DF2": 1.6}}, "other_structures": {"others_that_r²SCAN+rVV10_relaxed_to_within_0.01_to_0.2_eV_a_cell": 2}, "structure": {"about": "Relaxed in r²SCAN+rVV10, in Cartesian Å, and without its 32 deepest atoms.", "cell": [[9.03, 0.0, 0.0], [0.0, 9.03, 0.0], [0.0, 0.0, 26.0]], "added": ["Cl 0.00 0.00 11.33", "Cl 0.00 4.52 11.33"], "others": ["Hf 0.00 4.51 8.93", "Hf 0.00 0.00 8.93", "N 4.51 2.26 8.85", "N 4.51 6.77 8.85", "N 6.77 0.00 8.78", "N 6.77 4.52 8.78", "N 2.26 0.00 8.78", "N 2.26 4.52 8.78", "N 0.00 6.77 8.73", "N 0.00 2.26 8.73", "Hf 2.27 6.77 8.69", "Hf 2.27 2.26 8.69", "Hf 6.76 6.77 8.69", "Hf 6.76 2.26 8.69", "Hf 4.52 4.52 8.68", "Hf 4.52 0.00 8.68", "N 0.00 4.51 6.60", "N 0.00 0.00 6.60", "N 2.25 6.77 6.56", "N 2.25 2.26 6.56", "N 6.78 6.77 6.56", "N 6.78 2.26 6.56", "N 4.52 4.51 6.56", "N 4.52 0.00 6.56", "Hf 4.52 6.77 6.51", "Hf 4.52 2.26 6.51", "Hf 0.00 6.77 6.50", "Hf 0.00 2.26 6.50", "Hf 6.80 0.00 6.50", "Hf 2.23 0.00 6.50", "Hf 6.80 4.52 6.50", "Hf 2.23 4.52 6.50"]}, "run_times": ["r²SCAN+rVV10 relaxation of the starting surface in our DFT code, with other functionals' single points (64 atoms): 7,246 s on 16 vCPUs (Intel Xeon).", "r²SCAN+rVV10 relaxations of a gas in our DFT code, with other functionals' single points, 6 runs (1 to 2 atoms): 29 to 4,116 s each on 8 vCPUs (AMD EPYC, AMD EPYC 9755, Intel Xeon).", "relaxations with the treatment undone, on the learned potential PET-MAD-S (1.6): 19 s on 32 vCPUs (AMD EPYC 9755).", "r²SCAN+rVV10 relaxations of the surfaces that products leave behind, in our DFT code, with other functionals' single points, 3 runs (63 to 64 atoms): 1,076 to 1,973 s each on 32 vCPUs (AMD EPYC, AMD EPYC 9755).", "basin hopping on the learned potentials PET-MAD-XS and PET-MAD-S (1.6), 2 runs (66 atoms): 611 to 629 s each on 16 vCPUs (AMD EPYC).", "r²SCAN+rVV10 relaxations of a coverage's candidates in our DFT code, with other functionals' single points (66 atoms): 1,962 s on 32 vCPUs (AMD EPYC).", "relaxations with a learned potential, and not DFT, 3 runs (66 atoms): 1 s each on one shared H100."]}